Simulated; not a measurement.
{"formula": "Al2GeBr8", "space_group": "C2/m", "property": "effective masses", "method": {"name": "r²SCAN+rVV10 without spin–orbit coupling or phonons, as the bare bands' conductivity masses, averaged over each edge's carriers at 300 K", "program": "The DFT code and BoltzTraP2 26.3.1", "known_error": "We have no test on bands as narrow as its holes', whose masses depend strongly on the functional, and whose real carriers often hop as small polarons, while in our tests the electrons' masses of 12 semiconductors were 8% off HSE06's."}, "notes": ["A carrier's mass is the harmonic mean over directions.", "The distance to the next band is the least at one k-point, among the states within 0.1 eV of the edge.", "Coordinates of k are in the reciprocal axes of the conventional cell.", "The remaining notes are on the crystal's structure and ground state.", "The gap of a halide in r²SCAN+rVV10 is typically 25 to 35% too narrow, by our tests."], "caution": "The crystal's structure or ground state is in some doubt; see the notes after the results.", "structure": {"cell": {"a": 13.546, "b": 8.077, "c": 6.407, "beta": 94.47}, "sites": [["Al", "4i", 0.1807, 0, 0.6294], ["Ge", "2a", 0, 0, 0], ["Br", "4i", 0.1771, 0, 0.2654], ["Br", "4i", 0.3418, 0, 0.7522], ["Br", "8j", 0.0927, 0.2267, 0.7466]], "relaxed_in": "r²SCAN+rVV10", "starting_structure": "a calculated one from the Open Quantum Materials Database"}, "values": {"electron_mass_mₑ": 2.0, "electron_masses_by_direction_mₑ": {"at 14° from a": 1.4, "at 14° from the normal to the ab plane": 2.0, "along b": 3.7}, "electron_density_of_states_mass_mₑ": 2.3, "effective_density_of_conduction_states_at_300_K_per_cm3": 8.6e+19, "conduction_bottom_at": "zone-boundary point k = (0, 0, 0.5)", "distance_to_the_next_conduction_band_eV": 0.0, "hole_mass_mₑ": 3.7, "hole_masses_by_direction_mₑ": {"at 12° from the normal to the bc plane": 2.1, "along b": 4.9, "at 12° from c": 8.2}, "hole_density_of_states_mass_mₑ": 6.9, "effective_density_of_valence_states_at_300_K_per_cm3": 4.5e+20, "valence_top_at": "near k = (1, 0.25, −0.5)", "distance_to_the_next_valence_band_eV": 0.37}, "ground_state": {"method": "r²SCAN+rVV10", "program": "dft", "energy_above_hull_meV_per_atom": 11, "magnetic_order": "none"}, "notes_on_the_results": {"notes": ["The remaining notes are on the crystal's structure and ground state.", "The crystal's relaxation moved far from the starting structure.", "The crystal lies 11 meV per atom above another structure of this formula, one built by analogy with a form of Al₂VCl₈, in space group C2/c."]}, "run_times": {"this_property": ["r²SCAN+rVV10 single point with band energies, 5 runs (11 atoms, 30 k-points): from 6 s (bands at 48 k-points) to 19 s (bands at 270 k-points) on 16 vCPUs, summing to 69 s.", "r²SCAN+rVV10 single point with band energies (11 atoms, 30 k-points, bands at 1 k-point): 8 s on 4 vCPUs (Intel Xeon).", "BoltzTraP2, band interpolation and Boltzmann transport (11 atoms, 5 bands, 569 irreducible k-points): 6 s on 4 vCPUs (AMD EPYC).", "Together these used 19 vCPU-minutes."]}}